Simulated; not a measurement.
{"formula": "Ag2Cr2O7", "space_group": "P-1", "property": "electric field gradients and quadrupole couplings", "method": {"name": "r²SCAN", "program": "dft", "known_error": "In our tests on 74 crystals, 83 quadrupole couplings of various elements lay typically 10% from the measured ones, and within 25% four times in five, though small ones can be far off."}, "notes": ["The gradients are for atoms at rest. Vzz is the tensor's principal value of largest size. A coupling is the size of eQVzz/h, for the isotope's tabulated quadrupole moment Q (Stone, IAEA, INDC(NDS)-0833, 2021). A site's number counts its element's sites in the structure's order.", "The remaining notes are on the crystal's structure and ground state.", "A crystal with this formula and space group has been made, but this one began from another, predicted structure, and needn't have the same arrangement of atoms.", "The gap in r²SCAN is typically 20 to 30% too narrow, by our tests."], "caution": "Some of these results are doubtful; see the notes after them.", "values": {"sites": {"Ag1": {"Vzz_1e21_V_per_m2": -5.49, "asymmetry": 0.61}, "Ag2": {"Vzz_1e21_V_per_m2": -2.38, "asymmetry": 0.6}, "Cr1": {"Vzz_1e21_V_per_m2": 3.65, "asymmetry": 0.05, "isotope": "53Cr", "quadrupole_coupling_size_MHz": 13.2, "highest_NQR_line_MHz": 6.62}, "Cr2": {"Vzz_1e21_V_per_m2": 5.62, "asymmetry": 0.19, "isotope": "53Cr", "quadrupole_coupling_size_MHz": 20.4, "highest_NQR_line_MHz": 10.3}, "O1": {"Vzz_1e21_V_per_m2": -3.71, "asymmetry": 0.39, "Vzz_axis": "at 87° to its shortest bond (to Cr)", "isotope": "17O", "quadrupole_coupling_size_MHz": 2.3, "highest_NQR_line_MHz": 0.67}, "O2": {"Vzz_1e21_V_per_m2": -5.12, "asymmetry": 0.43, "Vzz_axis": "at 85° to its shortest bond (to Cr)", "isotope": "17O", "quadrupole_coupling_size_MHz": 3.17, "highest_NQR_line_MHz": 0.919}, "O3": {"Vzz_1e21_V_per_m2": 5.64, "asymmetry": 0.28, "Vzz_axis": "at 26° to its shortest bond (to Cr)", "isotope": "17O", "quadrupole_coupling_size_MHz": 3.49, "highest_NQR_line_MHz": 1.03}, "O4": {"Vzz_1e21_V_per_m2": -5.45, "asymmetry": 0.58, "Vzz_axis": "at 80° to its shortest bond (to Cr)", "isotope": "17O", "quadrupole_coupling_size_MHz": 3.37, "highest_NQR_line_MHz": 0.955}, "O5": {"Vzz_1e21_V_per_m2": -5.51, "asymmetry": 0.64, "Vzz_axis": "at 82° to its shortest bond (to Cr)", "isotope": "17O", "quadrupole_coupling_size_MHz": 3.41, "highest_NQR_line_MHz": 0.957}, "O6": {"Vzz_1e21_V_per_m2": 5.42, "asymmetry": 0.88, "Vzz_axis": "at 53° to its shortest bond (to Cr)", "isotope": "17O", "quadrupole_coupling_size_MHz": 3.35, "highest_NQR_line_MHz": 0.905}, "O7": {"Vzz_1e21_V_per_m2": -6.51, "asymmetry": 0.37, "Vzz_axis": "at 86° to its shortest bond (to Cr)", "isotope": "17O", "quadrupole_coupling_size_MHz": 4.03, "highest_NQR_line_MHz": 1.18}}}, "structure": {"cell": {"a": 6.791, "b": 6.983, "c": 7.046, "alpha": 66.88, "beta": 81.02, "gamma": 81.09}, "sites": [["Ag", "2i", 0.0636, 0.2349, 0.2458], ["Ag", "2i", 0.3572, 0.4065, 0.7275], ["Cr", "2i", 0.1324, 0.729, 0.2455], ["Cr", "2i", 0.406, 0.8736, 0.8158], ["O", "2i", -0.0172, 0.6178, 0.1671], ["O", "2i", 0.0125, 0.8549, 0.3854], ["O", "2i", 0.2524, 0.9105, 0.0274], ["O", "2i", 0.2826, 0.745, 0.7323], ["O", "2i", 0.304, 0.5548, 0.369], ["O", "2i", 0.4403, 0.1052, 0.6522], ["O", "2i", 0.3842, 0.2617, 0.0973]], "relaxed_in": "r²SCAN", "starting_structure": "a calculated one from the Alexandria database"}, "ground_state": {"method": "r²SCAN", "program": "dft", "energy_above_hull_meV_per_atom": 0, "magnetic_order": "none"}, "notes_on_the_results": {"notes": ["By Löwdin's projections, O3's p orbital along the axis of Vzz holds 1.51 electrons, and the two across it 1.66 each on average; O5's p orbital along the axis of Vzz holds 1.66 electrons, and the two across it 1.53 each on average; O7's p orbital along the axis of Vzz holds 1.69 electrons, and the two across it 1.54 each on average. These counts move charge from anions to cations, so they compare only between sites with like neighbours, and to about 0.03 electron. In our tests an imbalance of under 0.2 electron followed the gradient poorly.", "Where the asymmetry is near 1, Vzz's sign and axis say little.", "The remaining notes are on the crystal's structure and ground state.", "The crystal's relaxation moved far from the starting structure."]}, "run_times": {"this_property": ["r²SCAN single point with electric field gradients (22 atoms, 144 k-points): 22 s on 16 vCPUs (Intel Xeon).", "r²SCAN single point (22 atoms, 144 k-points): 37 s on 16 vCPUs (Intel Xeon).", "Together these used 16 vCPU-minutes."]}}